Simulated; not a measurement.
{"formula": "MnFe7(PO4)8", "space_group": "Pm", "property": "orbital make-up of the electronic states", "method": {"name": "r²SCAN+U (U = 1.7 eV on Mn and 2.5 eV on Fe), with Löwdin's projections of the states", "program": "our DFT code", "known_error": "In our tests on eleven compounds of Cr to Ni, VASP's U, which acts on other orbitals than our DFT code's, gave the d states 1 to 9 points more of the valence edge, in one made the lowest empty state another band's, and moved the d states' centre up by up to 0.4 eV and the anion's p down by up to 0.6 in the five where those were compared, while another choice of orbitals often changes a share by 10 to 60% of itself."}, "notes": ["Our DFT code projects the states on free atoms' orbitals, made orthogonal by Löwdin's method, and our own script averages over energy, so counts and shares are approximate.", "A shell's centre is the mean energy of the middle 80% of its filled states, over all its element's atoms, and its marks are the means around their 10% and 90% points. Its count includes its share of the bonds, so a formally empty shell has one too.", "What a shell has below the lowest energy that is counted, as in the 2s bands of N, O and F, is left out, so its count can be short.", "Energies are from the valence-band top, and states are counted down to −12 eV. A shell may have gaps between its marks, so its centre is a mean and needn't be a level. Weight in a distant band can pull a mark far out, and the centre too.", "The U lowers the filled states of the shell that it acts on and raises the empty ones, so these figures depend on its size.", "The shares of the highest filled and the lowest empty state are means over any states that are degenerate with them. Those within 0.3 eV can differ, since a flatter band nearby can outweigh that state.", "The rest of the states lies in shells that aren't named, such as most elements' outer s, or in no orbital, as between the atoms. Most metals' empty p shells aren't projected on, so their neighbours' counts and shares take in part of that weight.", "The remaining notes are on the crystal's structure and ground state.", "In our tests on oxides, the gap in r²SCAN with a U missed measured ones by 0.5 eV on average, and was about as often too wide as too narrow.", "r²SCAN+U can choose the wrong magnetic order, or give one to a crystal that really has none."], "caution": "The crystal's structure or ground state is in some doubt; see the notes after the results.", "structure": {"cell": {"a": 4.804, "b": 11.655, "c": 9.825, "beta": 90.26}, "sites": [["Mn", "1a", 0.0163, 0, -0.0012], ["Fe", "1a", 0.4, 0, 0.507], ["Fe", "1b", 0.3979, 0.5, 0.5079], ["Fe", "1b", 0.9909, 0.5, 0.0088], ["Fe", "2c", 0.494, 0.2501, 0.0575], ["Fe", "2c", 0.8993, 0.2508, 0.5561], ["P", "1a", 0.5429, 0, 0.1827], ["P", "1a", 0.8509, 0, 0.6882], ["P", "1b", 0.5446, 0.5, 0.189], ["P", "1b", 0.8463, 0.5, 0.6879], ["P", "2c", 0.0434, 0.2521, 0.876], ["P", "2c", 0.3447, 0.2497, 0.3761], ["O", "1a", 0.1615, 0, 0.6646], ["O", "1a", 0.2266, 0, 0.1579], ["O", "1a", 0.5925, 0, 0.3354], ["O", "1a", 0.79, 0, 0.8405], ["O", "1b", 0.1567, 0.5, 0.6632], ["O", "1b", 0.2336, 0.5, 0.1645], ["O", "1b", 0.607, 0.5, 0.3402], ["O", "1b", 0.7848, 0.5, 0.8389], ["O", "2c", 0.1056, 0.2519, 0.725], ["O", "2c", 0.1914, 0.3537, 0.9513], ["O", "2c", 0.1939, 0.1497, 0.9492], ["O", "2c", 0.1984, 0.1476, 0.4514], ["O", "2c", 0.1987, 0.3521, 0.4509], ["O", "2c", 0.2815, 0.2502, 0.2251], ["O", "2c", 0.6855, 0.1035, 0.1118], ["O", "2c", 0.6557, 0.2494, 0.4011], ["O", "2c", 0.6916, 0.3978, 0.1145], ["O", "2c", 0.7333, 0.2514, 0.9006], ["O", "2c", 0.6986, 0.3978, 0.6131], ["O", "2c", 0.7018, 0.102, 0.6142]], "relaxed_in": "r²SCAN+U (U = 1.7 eV on Mn and 2.5 eV on Fe)", "starting_structure": "a calculated one from the Materials Project"}, "values": {"filled_shells": {"Mn 3d": {"electrons_per_atom": 4.9, "centre_eV": -3.24, "lower_mark_eV": -5.9, "upper_mark_eV": -0.7}, "Fe 3d": {"electrons_per_atom": 5.6, "centre_eV": -5.87, "lower_mark_eV": -7.6, "upper_mark_eV": -2.0}, "P 3p": {"electrons_per_atom": 1.0, "centre_eV": -5.28, "lower_mark_eV": -7.1, "upper_mark_eV": -2.6}, "O 2p": {"electrons_per_atom": 5.1, "centre_eV": -3.14, "lower_mark_eV": -6.9, "upper_mark_eV": -0.7}}, "shares_within_0.3_eV_of_the_valence_band_top_percent": {"O 2p": 76, "Mn 3d": 12, "Fe 3d": 9, "the rest": 3}, "shares_within_0.3_eV_of_the_conduction_band_bottom_percent": {"Mn 3d": 49, "O 2p": 28, "Fe 3d": 12, "P 3p": 1, "the rest": 8}, "shares_of_the_highest_filled_state_percent": {"O 2p": 70, "Mn 3d": 25, "Fe 3d": 2, "the rest": 3}, "shares_of_the_lowest_empty_state_percent": {"Mn 3d": 48, "O 2p": 26, "Fe 3d": 15, "P 3p": 2, "the rest": 9}, "other_spins_edge_below_the_valence_band_top_eV": 0.14, "other_spins_edge_above_the_conduction_band_bottom_eV": 0.67, "top_and_bottom_have_opposite_spins": false}, "ground_state": {"method": "r²SCAN+U", "program": "our DFT code", "energy_above_hull_meV_per_atom": 5, "magnetic_order": "ferrimagnetic", "kind_of_order_is_decided_in_this_method": false}, "notes_on_the_results": {"notes": ["The remaining notes are on the crystal's structure and ground state.", "The magnetic order is undecided, since the lowest states are too close to rank with confidence.", "The electrons with a U may settle in several states, and this is the lowest that a search found in this cell."]}, "run_times": {"this_property": ["Our DFT code, r²SCAN+U single point with density of states (48 atoms, 45 k-points, 360-point k-mesh for the density of states, spin-polarised): 13 min on 16 vCPUs (AMD EPYC)."]}}